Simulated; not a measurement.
{"formula": "BaCuGa6", "space_group": "P4/mmm", "property": "plasma frequency and Fermi velocity", "method": {"name": "r²SCAN", "program": "The DFT code and BoltzTraP2 26.3.1", "known_error": "In our tests on 28 metals, its plasma frequencies missed the measured ones by 13% in the median and were mostly too high, most of all in the magnets Fe and FeSn, at 1.7 and 2.6 times the measured."}, "notes": ["BoltzTraP2 interpolated the bands from 2040 irreducible k-points. The sums over the Fermi surface are at 300 K, without spin–orbit coupling. The plasma frequency is Drude's, unscreened. All electrons are taken to have one mean free path λ, which isn't calculated. Correlations that make electrons heavier are left out."], "values": {"plasma_frequency_eV": 4.91, "rms_fermi_velocity_1e5_m_per_s": 8.47, "resistivity_times_mean_free_path_1e-16_ohm_m2": 18.3, "lowest_plasma_frequency_eV": 3.6, "highest_plasma_frequency_eV": 5.45, "resistivity_times_mean_free_path_along_best_axis_1e-16_ohm_m2": 15.3, "resistivity_times_mean_free_path_along_worst_axis_1e-16_ohm_m2": 30.2}, "structure": {"cell": {"a": 4.46, "c": 7.933}, "sites": [["Ba", "1a", 0, 0, 0], ["Cu", "1b", 0, 0, 0.5], ["Ga", "2h", 0.5, 0.5, 0.1623], ["Ga", "4i", 0, 0.5, 0.3372]], "relaxed_in": "r²SCAN", "starting_structure": "a calculated one from the Alexandria database"}, "ground_state": {"method": "r²SCAN", "program": "dft", "energy_above_hull_meV_per_atom": 2, "magnetic_order": "none"}, "notes_on_the_results": {"notes": ["The plasma frequency is 5.45 eV in the ab plane and 3.60 along c, with a root mean square of 4.91. On their own k-mesh, these sums have 0.25 states per eV and atom at the Fermi level.", "The resistivity times λ is 15.3 × 10⁻¹⁶ Ω m² in the ab plane and 30.2 along c, with a harmonic mean of 18.3."]}, "run_times": {"this_property": ["r²SCAN single point with band energies, 2 runs (8 atoms, 294 k-points): 18 s (bands at 60 k-points) and 22 s (bands at 135 k-points) on 4 vCPUs (AMD EPYC).", "r²SCAN single point with band energies, 7 runs (8 atoms, 294 k-points): from 12 s (bands at 324 k-points) to 37 s (bands at 2,040 k-points) on 16 vCPUs, summing to 2.2 min.", "BoltzTraP2, band interpolation and Boltzmann transport, 5 runs (8 atoms, 4 bands): from 6 s (60 irreducible k-points) to 44 s (2,040 irreducible k-points) on 4 vCPUs (AMD EPYC), summing to 90 s.", "Together these used 45 vCPU-minutes."]}}